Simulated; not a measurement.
{"formula": "AgIn2SbTe2", "space_group": "Cmc2_1", "property": "point defect", "of": {"defect": "C on Sb's site"}, "method": {"name": "HSE06 supercell at one k-point, with the atoms held where r²SCAN+rVV10 left them after a search in PBEsol, and corrected for its size", "program": "VASP 6.6.1, with our DFT code for the band gap and the permittivities, and pydefect 0.10.1 for the correction"}, "notes": ["Charges from +1 to −1 were calculated, in a supercell of 48 atoms whose images lie 10.9 Å apart. There, at one mean-value k-point, away from Γ, VASP relaxed nine defect structures with PBEsol, and then, with r²SCAN+rVV10, the best at each charge that the defect held. A relaxation stops, often at its first step in the second functional, once it is predicted to gain under 4 meV more in the first or 8 meV in the second, and that gain is counted. One that runs out of steps may have up to 50 meV left. The size correction (after Kumagai and Oba) uses a static permittivity of 13.1 to 16.0 by axis, from our DFT code's perturbation theory with r²SCAN. That functional gives this crystal a direct gap of only 0.37 eV, so the permittivity is a rough one, from a coarse k-mesh that avoids the points of high symmetry.", "Only the nearest neighbours are listed, so longer bonds may be left out.", "The remaining notes are on the crystal's structure and ground state.", "r²SCAN+rVV10 puts Cu's and Ag's filled d levels too high, so such a compound's gap is typically 0.6 to 1.1 eV too narrow, and can close."], "structure": {"cell": {"a": 13.727, "b": 7.895, "c": 7.571}, "sites": [["Ag", "4a", 0, 0.1789, 0], ["In", "8b", 0.154, 0.3202, 0.4859], ["Sb", "4a", 0, 0.1376, 0.3532], ["Te", "8b", 0.168, 0.3369, 0.8666]], "relaxed_in": "r²SCAN+rVV10", "starting_structure": "a calculated one from the Alexandria database"}, "values": {"host_band_gap_eV": 0.47, "stable_charges": [0, -1], "transition_levels": [{"charges": "0/-1", "above_valence_band_eV": 0.17, "below_conduction_band_eV": 0.3}]}, "ground_state": {"method": "r²SCAN+rVV10", "program": "our DFT code", "energy_above_hull_meV_per_atom": 85, "magnetic_order": "none"}, "notes_on_the_results": {"notes": ["VASP then ran HSE06 on two of the defect's structures and on the perfect cell, with the atoms held. Those are the states that were stable in r²SCAN or might become so, and the hybrid hasn't tested any other charge. The valence-band top is the perfect cell's highest level, moved by r²SCAN's step from its k-point to the true top, and the gap of 0.5 eV is HSE06's by our DFT code. These values leave out spin–orbit coupling, which narrows the ground state's gap by 0.08 eV.", "As the Fermi level rises through the gap, the defect's charge goes from 0 to −1. (0/−1) lies 0.17 eV above the valence-band top and 0.30 eV below the conduction-band bottom. No positive state was found to be stable in the gap.", "Counting from the valence-band top, the study from r²SCAN+rVV10's energies, in the same gap, has (0/−1) at 0.20 eV.", "At a charge of −1, it has 2 Ag at 2.15 Å and 2 In at 2.15 Å, where Sb had 2 Ag at 2.69 to 2.73 Å and 2 In at 2.75 Å, and lies 0.4 Å off the site, and 2 Ag atoms have moved 0.8 Å towards the defect's site. At a charge of 0, with one unpaired electron and 51% of the atoms' spin on one C and one Ag, it has 2 Ag at 2.13 to 2.16 Å and 2 In at 2.15 Å, where Sb had 2 Ag at 2.69 to 2.73 Å and 2 In at 2.75 Å, and lies 0.5 Å off the site, and one Ag atom has moved 1.1 Å towards the defect's site."], "on_the_method": {"known_error": "Only two deep acceptors' levels were checked, which were 0.06 and 0.13 eV deeper than measured."}}, "run_times": {"this_property": ["Our DFT code, r²SCAN single point, 2 runs (12 atoms): 17 s (3×3×3 k-mesh) and 32 s (96 k-points) on 4 vCPUs (AMD EPYC).", "Our DFT code, r²SCAN single point with band energies (12 atoms, 72 k-points, bands at 76 k-points): 24 s on 16 vCPUs (AMD EPYC).", "Our DFT code, r²SCAN single point with band energies, 5 runs (12 atoms, 72 k-points): from 34 s (bands at 7 k-points) to 37 s (bands at 10 k-points) on 4 vCPUs (AMD EPYC), summing to 2.9 min.", "Our DFT code, HSE06 single point with band energies, 2 runs (12 atoms, 36 k-points): 3.8 min (bands at 4 k-points) and 5.8 min (bands at 3 k-points) on 16 vCPUs (Intel Xeon).", "Our DFT code, HSE06 single point (12 atoms, 36 k-points): 4.2 min on 16 vCPUs (Intel Xeon).", "Our DFT code, r²SCAN single point with band energies (12 atoms, 60 k-points, bands at 4 k-points): 22 s on 4 vCPUs (Intel Xeon).", "Our DFT code, r²SCAN DFPT permittivity and Born charges with their ground state (12 atoms, 3×3×3 k-mesh): 3.1 min on 16 vCPUs (AMD EPYC).", "Our DFT code, r²SCAN DFPT Γ-point phonons with their ground state (12 atoms, 3×3×3 k-mesh): 54 min on 16 vCPUs (Intel Xeon).", "pydefect, finite-size charge corrections, 9 runs: 2 to 3 s each on 4 vCPUs, summing to 23 s.", "Its runs, timed or not, include those on the perfect crystal, and the semilocal search for the defect's structures."]}}